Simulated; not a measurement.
{"formula": "Au2SiTe3", "space_group": "Cc", "property": "spin–orbit splittings at the band edges", "method": {"name": "r²SCAN with spin–orbit coupling", "program": "dft", "known_error": "In our tests on 11 semiconductors with no atom heavier than tellurium, r²SCAN's split-off energies were typically 5% under the measured ones (in Carrier and Wei, arXiv:cond-mat/0403409), while its gaps are usually too narrow, and its spin splittings have had only one test against measurement (Sakano et al., arXiv:1205.3005)."}, "notes": ["The bands, and so the gap, were made self-consistent with spin–orbit coupling, with no atom moved.", "The ground state's gap with the coupling is from another run, whose band edges were sought in another way.", "Coordinates of k are in the reciprocal axes of the conventional cell.", "The remaining notes are on the crystal's structure and ground state.", "Without spin–orbit coupling, a narrow gap in r²SCAN+rVV10 of a compound of Sb, Te, Hg or Tl can be too wide as well as too narrow."], "caution": "The crystal's structure or ground state is in some doubt; see the notes after the results.", "structure": {"cell": {"a": 7.073, "b": 13.475, "c": 7.013, "beta": 91.75}, "sites": [["Au", "4a", 0, 0.1514, 0], ["Au", "4a", 0.1806, 0.2685, 0.7203], ["Si", "4a", 0.1431, 0.4278, 0.1469], ["Te", "4a", 0.4959, 0.438, 0.1656], ["Te", "4a", 0.4744, 0.0716, 0.317], ["Te", "4a", 0.5451, 0.2326, 0.8042]], "relaxed_in": "r²SCAN+rVV10", "starting_structure": "a guess, made by putting other elements into another crystal's structure, and relaxing or resizing it with learned potentials"}, "values": {"r²SCAN_gap_without_the_coupling_eV": 1.08, "r²SCAN_gap_with_the_coupling_eV": 0.95, "valence_top_at": "near k = (0.21, 0, 0.04)", "conduction_bottom_at": "near k = (0.6, 0.02, 0.31)", "valence_spin_splitting_meV": 110, "conduction_spin_splitting_meV": 120}, "ground_state": {"method": "r²SCAN+rVV10", "program": "dft", "energy_above_hull_meV_per_atom": 72, "magnetic_order": "none"}, "notes_on_the_results": {"notes": ["Without the coupling, neither edge is a threefold level that lies clear of the other bands, so no split-off energy is given.", "Spins at the valence edge: the band's two branches lie 108 meV apart. The edge lies 0.190 Å⁻¹ from Γ, where time reversal makes them meet, and 122 meV higher than the band there. That is more than the splitting, so the edge has been moved by something else, and no linear coefficient describes it. Close to Γ the band's branches part by 2αk, with α of 1.10 eV Å roughly along [1 0 0], 0.26 along [0 1 0], and next to nothing at right angles to both, which doesn't count as the edge's.", "Spins at the conduction edge: the band's two branches lie 119 meV apart, with their spins along [0 1 0]. The edge is a valley away from the k-points at which time reversal makes them meet, so it has no linear coefficient. Of such points the band comes nearest to the edge at the zone-boundary point k = (0.5, 0.5, −0.5), 35 meV higher, near which its branches part by 2αk, with α of 0.38 eV Å roughly along [2 −1 3], 0.28 roughly along [3 1 −2], and 0.07 at right angles to both.", "The remaining notes are on the crystal's structure and ground state.", "The crystal's relaxation moved far from the starting structure."]}, "run_times": {"this_property": ["r²SCAN single point, 2 runs (12 atoms): 15 s (32 k-points) and 34 s (128 k-points) on 4 vCPUs (AMD EPYC).", "r²SCAN single point with band energies (12 atoms, 32 k-points, bands at 76 k-points): 16 s on 16 vCPUs (AMD EPYC).", "r²SCAN single point with band energies, 2 runs (12 atoms, 32 k-points): 26 s (bands at 28 k-points) and 32 s (bands at 34 k-points) on 4 vCPUs (AMD EPYC).", "r²SCAN+SOC single point with band energies (12 atoms, 32 k-points, with a search for the band edges over many further k-points): 77 s on 16 vCPUs (AMD EPYC).", "Together these used 32 vCPU-minutes."]}}